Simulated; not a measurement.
{"molecule": "MoF5(hmds)", "what": "How (bis(trimethylsilyl)amido)pentafluoromolybdenum ionises, takes up an electron and breaks into ions, in the gas", "formula": "C6H18F5MoNSi2", "ligands": {"hmds": "bis(trimethylsilyl)amido"}, "about": "Each species is calculated as one molecule in vacuum, in its lowest form found. Molecules are chosen to fill series, and some have never been made.", "series": ["The ions of MoF5X, in the gas", "Ions by the loss of F from MoF5X, in the gas", "Ions by the loss of X from MoF5X, in the gas"], "method": {"program": "PySCF 2.15.1, with density fitting. Our own code converges most of its orbitals, by direct minimisation, moves the atoms, and does some of its sums in a faster order.", "structures": "Relaxed in ωB97X-D3(BJ) and def2-TZVP (def2-SVP on C and H past 12 atoms), with core potentials beyond Kr, and with diffuse s and p functions for an anion. Differences of its forces gave the harmonic vibrations. Hirshfeld's charges and spins rest on spherical, spin-restricted Hartree–Fock atoms in their ground configurations, with fractional fillings.", "search": "A neutral's shapes, conformers and spins were searched with the learned potential OrbMol-v2, and then with DFT. Each ion was relaxed in its likely spins, first in def2-SVP, from the neutral's structure, from forms that the potential proposed and, with up to 8 atoms, from stretched and bent ones. It's the lowest form that any start reached, even if its bonds changed. Other isomers weren't searched for, and may lie lower.", "energies": "Differences of single points on those structures, with all electrons and scalar relativity (X2C), in x2c-TZVPPall with diffuse s, p and d functions (on H, x2c-TZVPall with a diffuse s). Each electronic state is the lowest found in ωB97X-D3(BJ), and the other methods start from it. Open shells are unrestricted, and so is a singlet where that was found to lower it. The main method is ωB97M-V, whose VV10 term is added after convergence, and B2GP-PLYP is a double hybrid. Each species has the spin that is lowest in ωB97M-V, unless all three other functionals put another lower. PBE0, and r²SCAN more so, tend to spread a hole or an extra electron too widely, which makes such ions too stable. An anion counts only if it holds its electron, in ωB97M-V and at its own structure, since the energy of one that doesn't depends on the basis.", "shared_terms": "Every method's value includes the same spin–orbit shift, from two-component X2C with Boettger's screening, in a split-valence basis, with 30% exact and 70% non-collinear Slater exchange, whose spin part is scaled where a transition metal's spin would otherwise change. In tests that scaling itself lowered a state by up to 0.14 eV (2% of an ionisation energy), and which states had it isn't recorded. The shift can also miss much of a degenerate level's lowering, which matters most in small radicals of heavy metals. Adiabatic values and thresholds are for 0 K, with the same unscaled zero-point energies. Vertical ones have none. An affinity is positive where the anion lies below the neutral.", "neutrals_whose_search_was_refined_in_PBE0-D3(BJ)_in_dft": ["MoF5(hmds)", "MoF5", "hmds"]}, "checks_against_measurements": ["On 24 measured vertical ionisation energies of transition metals' compounds (d⁰ and d¹⁰ halides and oxides, metallocenes and two carbonyls), ωB97M-V is off by a mean of 0.22 eV (2.3%), which passes the limit of 5% that was set beforehand, as do its trends. It had no case like this one, so this counts as unchecked.", "On 23 measured adiabatic ionisation energies of transition metals' compounds (small oxides, carbonyls, Cp compounds and three monofluorides), ωB97M-V is off by a mean of 0.22 eV (2.9%), which passes the limit of 5% that was set beforehand, as do its trends. It had no case like this one, so this counts as unchecked.", "On 36 measured adiabatic electron affinities of transition metals' compounds (mostly oxides and carbonyls, with only two halides), ωB97M-V is off by a mean of 0.20 eV (9.8%), which passes the limit of 12% that was set beforehand, as do its trends. It had no case like this one, so this counts as unchecked.", "On 14 measured vertical detachment energies (two thirds of them of metal halides' closed-shell anions), ωB97M-V is off by a mean of 0.13 eV (2.7%), but that is too few to judge. It gave no value for 1 more. Its mean signed error is -2.0%, and its largest is 0.22 eV. Its differences between related molecules are 17% off, and 5 of the 5 that are clearly not zero have the right sign. The other methods' mean errors are PBE0-D3(BJ) 11.1% on 14, r²SCAN-D4 15.0% on 14, B2GP-PLYP-D3(BJ) 5.4% on 14, CCSD(T) 1.2% on 14.", "On 16 measured thresholds of dissociative ionisation (of halomethanes, three hydrides and three carbonyls), ωB97M-V is off by a mean of 0.25 eV (2.1%), which passes the limit of 3% that was set beforehand, as do its trends. It had no case like this one, so this counts as unchecked.", "Vertical affinities and the other thresholds have no check of their own."], "check_of_the_search": "120 of these molecules, of up to 25 atoms, were drawn at random and calculated again from other starts, with twice the search. Of 63 main-group ones, 59 kept their ionisation energies and adiabatic affinity within 0.05 eV (about 0.5% of an ionisation energy), and in 1 a value changed by over 0.2 eV or only one search found the ion. Of 57 with a transition metal, 54 kept their ionisation energies and adiabatic affinity within 0.05 eV (about 0.5% of an ionisation energy), and in none a value changed by over 0.2 eV or only one search found the ion.", "check_in_a_second_code": "Psi4 1.11 repeated ωB97M-V's single points for 56 small molecules drawn at random, from its own first guess and with no search for the electronic state. Of 99 adiabatic ionisation energies and affinities, 88 agree within 0.02 eV (about 0.2% of an ionisation energy, or 1% of an affinity), and 9 differ by over 0.1 eV. In 8 of those Psi4's total energies are the higher, as they would be if it stopped in a higher state. The median difference is 0.3 meV. ", "doubts": ["Some of these results are doubtful; see the notes after them."], "ionisation": {"vertical_ionisation_energy": {"eV": {"ωB97M-V": 10.24, "PBE0-D3(BJ)": 9.85, "r²SCAN-D4": 9.52, "B2GP-PLYP-D3(BJ)": 10.32}, "agreement": "They agree on its sign, and span 0.80 eV (8% of ωB97M-V's).", "of_which_eV": {"spin–orbit": 0.0}}, "adiabatic_ionisation_energy": {"eV": {"ωB97M-V": 9.42, "PBE0-D3(BJ)": 9.18, "r²SCAN-D4": 9.05, "B2GP-PLYP-D3(BJ)": 9.57}, "agreement": "They agree on its sign, and span 0.52 eV (6% of ωB97M-V's).", "of_which_eV": {"zero-point": -0.02, "spin–orbit": 0.0}}, "the_ion's_relaxation_from_the_neutral's_structure_in_ωB97M-V_eV": -0.8, "the_orbital_that_is_emptied_in_ωB97M-V": {"percent_on": {"N 2p": 41, "C 2p": 28, "F 2p": 11, "Mo 4d": 10}, "rms_radius_Å": 2.3, "without_that_electron_it_is_a": "doublet"}}, "attachment": {"vertical_electron_affinity": {"eV": {"ωB97M-V": 3.07, "PBE0-D3(BJ)": 2.82, "r²SCAN-D4": 2.4, "B2GP-PLYP-D3(BJ)": 2.65}, "agreement": "They agree on its sign, and span 0.67 eV (22% of ωB97M-V's).", "of_which_eV": {"spin–orbit": 0.02}}, "adiabatic_electron_affinity": {"eV": {"ωB97M-V": 3.71, "PBE0-D3(BJ)": 3.48, "r²SCAN-D4": 3.15, "B2GP-PLYP-D3(BJ)": 3.35}, "agreement": "They agree on its sign, and span 0.56 eV (15% of ωB97M-V's).", "of_which_eV": {"zero-point": 0.04, "spin–orbit": 0.01}}, "anion's_vertical_detachment_energy": {"eV": {"ωB97M-V": 4.34, "PBE0-D3(BJ)": 3.99, "r²SCAN-D4": 3.48, "B2GP-PLYP-D3(BJ)": 3.73}, "agreement": "They agree on its sign, and span 0.86 eV (20% of ωB97M-V's).", "of_which_eV": {"spin–orbit": 0.01}}, "the_ion's_relaxation_from_the_neutral's_structure_in_ωB97M-V_eV": -0.61, "the_extra_electron's_orbital_in_the_relaxed_anion_in_ωB97M-V": {"percent_on": {"Mo 4d": 67, "F 2p": 23, "beyond the free atoms' filled and partly filled shells": 6}, "rms_radius_Å": 1.4, "without_that_electron_it_is_a": "singlet"}}, "breaking": {"a_threshold_is": "The least energy that an electron has to bring, for two parts at rest in their lowest forms. An ion can appear later than that, since no barrier or rate of breaking is calculated, and attachment happens only at the molecule's resonances, which aren't calculated either. A negative threshold means that the step gives out energy. To break a bond into neutrals or an ion pair, an electron usually has to excite the molecule first, which can take several eV more than the energy given. Only the breaks that are listed were calculated, and another, such as one within a ligand or the loss of H2 or HX, may need less.", "breaks": [{"parts": [{"species": "MoF4(hmds)", "name": "(bis(trimethylsilyl)amido)tetrafluoromolybdenum", "spins": {"MoF4(hmds)": "doublet", "MoF4(hmds)⁺": "singlet", "MoF4(hmds)⁻": "triplet"}, "in_ωB97M-V_eV": {"adiabatic ionisation energy": 7.65, "adiabatic electron affinity": 2.82}}, {"species": "F", "name": "fluorine atom", "spins": {"F": "doublet", "F⁺": "triplet", "F⁻": "singlet"}, "in_ωB97M-V_eV": {"adiabatic ionisation energy": 17.43, "adiabatic electron affinity": 3.34}}], "thresholds": [{"bond dissociation energy at 0 K": "MoF5(hmds) → MoF4(hmds) + F", "eV": {"ωB97M-V": 3.2, "PBE0-D3(BJ)": 3.22, "r²SCAN-D4": 3.8, "B2GP-PLYP-D3(BJ)": 3.44}, "agreement": "They agree on its sign, and span 0.60 eV (19% of ωB97M-V's).", "of_which_eV": {"zero-point": -0.09, "spin–orbit": -0.02}}, {"dissociative ionisation": "e⁻ + MoF5(hmds) → MoF4(hmds)⁺ + F + 2 e⁻", "eV": {"ωB97M-V": 10.85, "PBE0-D3(BJ)": 10.68, "r²SCAN-D4": 11.01, "B2GP-PLYP-D3(BJ)": 10.76}, "agreement": "They agree on its sign, and span 0.33 eV (3% of ωB97M-V's).", "of_which_eV": {"zero-point": -0.06, "spin–orbit": 0.0}, "dissociation_energy_of_MoF5(hmds)⁺_into_these_in_ωB97M-V_eV": 1.43}, {"dissociative ionisation": "e⁻ + MoF5(hmds) → MoF4(hmds) + F⁺ + 2 e⁻", "eV": {"ωB97M-V": 20.63, "PBE0-D3(BJ)": 20.66, "r²SCAN-D4": 21.33, "B2GP-PLYP-D3(BJ)": 20.81}, "agreement": "They agree on its sign, and span 0.70 eV (3% of ωB97M-V's).", "of_which_eV": {"zero-point": -0.09, "spin–orbit": -0.01}, "dissociation_energy_of_MoF5(hmds)⁺_into_these_in_ωB97M-V_eV": 11.21}, {"dissociative attachment": "e⁻ + MoF5(hmds) → MoF4(hmds)⁻ + F", "eV": {"ωB97M-V": 0.39, "PBE0-D3(BJ)": 0.62, "r²SCAN-D4": 1.41, "B2GP-PLYP-D3(BJ)": 0.84}, "agreement": "They agree on its sign, and span 1.02 eV (262% of ωB97M-V's).", "of_which_eV": {"zero-point": -0.15, "spin–orbit": -0.01}, "dissociation_energy_of_MoF5(hmds)⁻_into_these_in_ωB97M-V_eV": 4.1}, {"dissociative attachment": "e⁻ + MoF5(hmds) → MoF4(hmds) + F⁻", "eV": {"ωB97M-V": -0.13, "PBE0-D3(BJ)": 0.0, "r²SCAN-D4": 0.52, "B2GP-PLYP-D3(BJ)": 0.08}, "agreement": "They disagree on its sign, and span 0.65 eV (500% of ωB97M-V's).", "of_which_eV": {"zero-point": -0.09, "spin–orbit": -0.01}, "dissociation_energy_of_MoF5(hmds)⁻_into_these_in_ωB97M-V_eV": 3.58}, {"ion pair": "e⁻ + MoF5(hmds) → MoF4(hmds)⁺ + F⁻ + e⁻", "eV": {"ωB97M-V": 7.52, "PBE0-D3(BJ)": 7.46, "r²SCAN-D4": 7.72, "B2GP-PLYP-D3(BJ)": 7.41}, "agreement": "They agree on its sign, and span 0.31 eV (4% of ωB97M-V's).", "of_which_eV": {"zero-point": -0.06, "spin–orbit": 0.0}}]}, {"parts": [{"species": "MoF5", "name": "molybdenum pentafluoride", "spins": {"MoF5": "doublet", "MoF5⁺": "singlet", "MoF5⁻": "triplet"}, "in_ωB97M-V_eV": {"adiabatic ionisation energy": 10.23, "adiabatic electron affinity": 3.35}}, {"species": "hmds", "name": "bis(trimethylsilyl)aminyl radical", "spins": {"hmds": "doublet", "hmds⁺": "singlet", "hmds⁻": "singlet"}, "in_ωB97M-V_eV": {"adiabatic ionisation energy, to hmds⁺ (rearranged)": 5.56, "adiabatic electron affinity": 2.6}, "notes": ["hmds⁺ has 1 stretched or broken Si–C bond (2.71 Å) and 1 new C–N contact at a bonding distance (1.49 Å).", "In the search's def2-SVP, the lowest form with the neutral's bonds is a triplet 2.6 eV higher, which may not be a minimum."]}], "thresholds": [{"bond dissociation energy at 0 K": "MoF5(hmds) → MoF5 + hmds", "eV": {"ωB97M-V": 2.32, "PBE0-D3(BJ)": 2.36, "r²SCAN-D4": 2.67, "B2GP-PLYP-D3(BJ)": 2.89}, "agreement": "They agree on its sign, and span 0.57 eV (25% of ωB97M-V's).", "of_which_eV": {"zero-point": -0.16, "spin–orbit": -0.01}}, {"dissociative ionisation": "e⁻ + MoF5(hmds) → MoF5⁺ + hmds + 2 e⁻", "eV": {"ωB97M-V": 12.55, "PBE0-D3(BJ)": 12.43, "r²SCAN-D4": 12.35, "B2GP-PLYP-D3(BJ)": 12.86}, "agreement": "They agree on its sign, and span 0.51 eV (4% of ωB97M-V's).", "of_which_eV": {"zero-point": -0.11, "spin–orbit": 0.0}, "dissociation_energy_of_MoF5(hmds)⁺_into_these_in_ωB97M-V_eV": 3.13}, {"dissociative ionisation": "e⁻ + MoF5(hmds) → MoF5 + hmds⁺ (rearranged) + 2 e⁻", "eV": {"ωB97M-V": 7.88, "PBE0-D3(BJ)": 7.98, "r²SCAN-D4": 8.45, "B2GP-PLYP-D3(BJ)": 8.42}, "agreement": "They agree on its sign, and span 0.57 eV (7% of ωB97M-V's).", "of_which_eV": {"zero-point": -0.01, "spin–orbit": -0.01}, "dissociation_energy_of_MoF5(hmds)⁺_into_these_in_ωB97M-V_eV": -1.54}, {"dissociative attachment": "e⁻ + MoF5(hmds) → MoF5⁻ + hmds", "eV": {"ωB97M-V": -1.03, "PBE0-D3(BJ)": -0.8, "r²SCAN-D4": -0.21, "B2GP-PLYP-D3(BJ)": -0.36}, "agreement": "They agree on its sign, and span 0.82 eV (80% of ωB97M-V's).", "of_which_eV": {"zero-point": -0.19, "spin–orbit": 0.0}, "dissociation_energy_of_MoF5(hmds)⁻_into_these_in_ωB97M-V_eV": 2.68}, {"dissociative attachment": "e⁻ + MoF5(hmds) → MoF5 + hmds⁻", "eV": {"ωB97M-V": -0.29, "PBE0-D3(BJ)": -0.07, "r²SCAN-D4": 0.22, "B2GP-PLYP-D3(BJ)": 0.27}, "agreement": "They disagree on its sign, and span 0.56 eV (193% of ωB97M-V's).", "of_which_eV": {"zero-point": -0.21, "spin–orbit": -0.01}, "dissociation_energy_of_MoF5(hmds)⁻_into_these_in_ωB97M-V_eV": 3.43}, {"ion pair": "e⁻ + MoF5(hmds) → MoF5⁻ + hmds⁺ (rearranged) + e⁻", "eV": {"ωB97M-V": 4.53, "PBE0-D3(BJ)": 4.81, "r²SCAN-D4": 5.56, "B2GP-PLYP-D3(BJ)": 5.17}, "agreement": "They agree on its sign, and span 1.03 eV (23% of ωB97M-V's).", "of_which_eV": {"zero-point": -0.05, "spin–orbit": 0.0}}]}], "notes": ["In ωB97M-V the lowest dissociative ionisation here is e⁻ + MoF5(hmds) → MoF5 + hmds⁺ (rearranged) + 2 e⁻, at 7.88 eV. It's the lowest in the other methods too.", "Of the thresholds given, the lowest whose ion keeps its own bonds is e⁻ + MoF5(hmds) → MoF4(hmds)⁺ + F + 2 e⁻, at 10.85 eV.", "In ωB97M-V the form found of MoF5(hmds)⁺ lies 1.54 eV above MoF5 and hmds⁺ (rearranged), so it's at best metastable, and a loose complex of those would be lower.", "In ωB97M-V the lowest dissociative attachment here is e⁻ + MoF5(hmds) → MoF5⁻ + hmds, at -1.03 eV. It's the lowest in the other methods too."]}, "structures": [{"species": "MoF5(hmds)", "spin": "singlet", "in_ωB97X-D3(BJ)": {"parts": [{"part": "Mo", "count": 1, "Hirshfeld_charge_e": 1.05}, {"part": "F", "count": 1, "distances_Å": {"Mo–F": 1.879}, "Hirshfeld_charge_e": -0.27}, {"part": "F", "count": 4, "distances_Å": {"Mo–F": 1.848}, "Hirshfeld_charge_e": -0.21}, {"part": "hmds", "count": 1, "distances_Å": {"Mo–N": 1.858}, "Hirshfeld_charge_e": 0.06}], "angles_degrees": {"F–Mo–F": [85, 86, 88, 89, 90, 171, 176], "F–Mo–N": [92, 94, 95, 179]}, "zero_point_energy_eV": 6.654, "atoms_Å": "Mo 0.000 0.000 0.000; F -0.551 -1.680 0.635; F -1.734 0.260 -0.585; F 0.393 -0.894 -1.566; F 1.690 -0.375 0.648; F -0.466 0.642 1.665; C 1.836 2.325 2.035; Si 1.780 2.657 0.207; C 1.340 4.468 0.068; C 3.411 2.224 -0.577; N 0.539 1.650 -0.664; Si -0.127 2.318 -2.221; C 1.247 3.135 -3.189; C -1.493 3.477 -1.721; C -0.794 1.010 -3.361; H 0.884 2.567 2.528; H 2.607 3.002 2.440; H 2.114 1.296 2.296; H 0.417 4.675 0.632; H 1.228 4.869 -0.945; H 2.152 5.027 0.562; H 3.471 2.504 -1.636; H 4.219 2.744 -0.037; H 3.589 1.141 -0.489; H 1.792 3.941 -2.684; H 1.973 2.375 -3.519; H 0.787 3.558 -4.097; H -1.995 3.854 -2.628; H -1.145 4.340 -1.139; H -2.241 2.930 -1.125; H -1.166 1.551 -4.249; H -1.626 0.432 -2.941; H -0.014 0.313 -3.694"}}, {"species": "MoF5(hmds)⁺", "spin": "doublet", "⟨S²⟩_in_ωB97M-V": 0.76, "starts_relaxed": {"by the learned potential": 28, "by DFT": 2}, "in_ωB97X-D3(BJ)": {"parts": [{"part": "Mo", "count": 1, "Hirshfeld_charge_e": 1.17, "Hirshfeld_spin": 0.03}, {"part": "F", "count": 5, "distances_Å": {"Mo–F": 1.802}, "Hirshfeld_charge_e": -0.14, "Hirshfeld_spin": -0.01}, {"part": "hmds", "count": 1, "distances_Å": {"Mo–N": 2.078}, "Hirshfeld_charge_e": 0.52, "Hirshfeld_spin": 0.91}], "angles_degrees": {"F–Mo–F": [89, 91, 93, 94, 172, 174], "F–Mo–N": [86, 87, 180]}, "zero_point_energy_eV": 6.629, "atoms_Å": "Mo 0.000 0.000 0.000; F -1.530 0.916 -0.263; F 1.059 1.375 -0.501; F 0.037 -0.595 -1.709; F -0.855 -1.497 0.541; F 0.121 0.510 1.733; C 2.639 -1.316 2.993; Si 3.084 -0.428 1.417; C 4.752 -0.829 0.706; C 3.018 1.412 1.623; N 1.756 -1.071 0.296; Si 2.031 -2.692 -0.559; C 2.925 -3.857 0.578; C 0.447 -3.524 -1.038; C 2.988 -2.115 -2.049; H 2.737 -2.406 2.929; H 1.624 -1.062 3.330; H 3.345 -0.953 3.760; H 4.948 -0.203 -0.179; H 4.947 -1.876 0.451; H 5.485 -0.531 1.475; H 3.227 1.947 0.686; H 2.095 1.804 2.067; H 3.842 1.648 2.319; H 2.254 -4.190 1.384; H 3.159 -4.748 -0.030; H 3.863 -3.502 1.018; H -0.188 -2.966 -1.736; H -0.150 -3.825 -0.165; H 0.758 -4.452 -1.551; H 3.968 -1.686 -1.806; H 2.414 -1.393 -2.646; H 3.151 -3.009 -2.675"}}, {"species": "MoF5(hmds)⁻", "spin": "doublet", "⟨S²⟩_in_ωB97M-V": 0.75, "starts_relaxed": {"by the learned potential": 28, "by DFT": 3}, "in_ωB97X-D3(BJ)": {"parts": [{"part": "Mo", "count": 1, "Hirshfeld_charge_e": 0.91, "Hirshfeld_spin": 0.81}, {"part": "F", "count": 1, "distances_Å": {"Mo–F": 1.925}, "Hirshfeld_charge_e": -0.35, "Hirshfeld_spin": 0.05}, {"part": "F", "count": 2, "distances_Å": {"Mo–F": 1.874}, "Hirshfeld_charge_e": -0.26, "Hirshfeld_spin": 0.01}, {"part": "F", "count": 2, "distances_Å": {"Mo–F": 1.9}, "Hirshfeld_charge_e": -0.27, "Hirshfeld_spin": 0.04}, {"part": "hmds", "count": 1, "distances_Å": {"Mo–N": 2.02}, "Hirshfeld_charge_e": -0.49, "Hirshfeld_spin": 0.02}], "angles_degrees": {"F–Mo–F": [87, 88, 89, 90, 92, 175, 179], "F–Mo–N": [90, 91, 92, 93, 180]}, "zero_point_energy_eV": 6.617, "atoms_Å": "Mo 0.000 0.000 0.000; F -1.493 1.165 -0.346; F -1.240 -1.396 0.158; F -0.215 0.305 1.863; F 1.109 1.497 -0.190; F 0.204 -0.281 -1.867; C 4.445 -1.357 1.267; Si 2.660 -0.908 1.700; C 2.791 0.896 2.185; C 2.129 -1.867 3.226; N 1.559 -1.228 0.375; Si 1.848 -2.659 -0.591; C 0.342 -3.317 -1.489; C 3.159 -2.309 -1.890; C 2.381 -4.129 0.472; H 4.809 -0.690 0.469; H 4.613 -2.394 0.949; H 5.067 -1.172 2.161; H 1.832 1.302 2.531; H 3.133 1.510 1.339; H 3.531 0.978 3.001; H 1.101 -1.567 3.482; H 2.141 -2.955 3.067; H 2.785 -1.634 4.082; H -0.064 -2.588 -2.203; H 0.644 -4.227 -2.038; H -0.458 -3.581 -0.783; H 4.131 -2.035 -1.454; H 2.812 -1.470 -2.514; H 3.307 -3.188 -2.542; H 1.551 -4.414 1.139; H 3.274 -3.971 1.091; H 2.578 -4.984 -0.197"}}], "notes_on_the_results": {"doubts": ["ωB97M-V lies 0.35 eV outside the other functionals' range for the anion's vertical detachment energy, so the main value is unsure. In smaller compounds of transition metals where it did so, CCSD(T) usually lay towards the others."]}, "run_times": ["ωB97X-D3(BJ) relaxations of a neutral species, with its vibrations, and its single points in four functionals and with spin–orbit coupling, and its ions at that structure, its Hartree–Fock orbitals and its dipole in small fields, in PySCF (33 atoms): 3,991 s on 32 vCPUs (Intel Xeon).", "search over the ions' shapes, conformers and spins, with the learned potential OrbMol-v2, 4 runs (6 to 33 atoms): 24 to 554 s each on 4 vCPUs (AMD EPYC).", "ωB97X-D3(BJ) relaxations of a cation, with its vibrations, and its single points in four functionals and with spin–orbit coupling, in PySCF (33 atoms): 5,144 s on 32 vCPUs (AMD EPYC).", "ωB97X-D3(BJ) relaxations of an anion, with its vibrations, and its single points in four functionals and with spin–orbit coupling, in PySCF (33 atoms): 5,436 s on 32 vCPUs (AMD EPYC).", "search over shapes, conformers and spins, with the learned potential OrbMol-v2 (32 atoms): 149 s on 4 vCPUs (AMD EPYC).", "ωB97X-D3(BJ) relaxations of a neutral species, with its vibrations, and its single points in four functionals and with spin–orbit coupling, and its ions at that structure, its Hartree–Fock orbitals and its dipole in small fields, in PySCF (32 atoms): 8,261 s on 16 vCPUs (Intel Xeon).", "ωB97X-D3(BJ) relaxations of a cation, with its vibrations, and its single points in four functionals and with spin–orbit coupling, in PySCF (32 atoms): 5,304 s on 16 vCPUs (AMD EPYC).", "ωB97X-D3(BJ) relaxations of an anion, with its vibrations, and its single points in four functionals and with spin–orbit coupling, in PySCF (32 atoms): 8,161 s on 16 vCPUs (AMD EPYC).", "ωB97X-D3(BJ) relaxations of a neutral species, with its vibrations, and its single points in four functionals and with spin–orbit coupling, and its ions at that structure, its Hartree–Fock orbitals and its dipole in small fields, in PySCF, 2 runs (1 to 6 atoms): 14 to 925 s each on 4 vCPUs (AMD EPYC).", "ωB97X-D3(BJ) relaxations of a cation, with its vibrations, and its single points in four functionals and with spin–orbit coupling, in PySCF, 2 runs (1 to 6 atoms): 10 to 471 s each on 4 vCPUs (AMD EPYC).", "ωB97X-D3(BJ) relaxations of an anion, with its vibrations, and its single points in four functionals and with spin–orbit coupling, in PySCF, 2 runs (1 to 6 atoms): 13 to 2,392 s each on 4 vCPUs (AMD EPYC).", "ωB97X-D3(BJ) relaxations of a neutral species, with its vibrations, and its single points in four functionals and with spin–orbit coupling, and its ions at that structure, its Hartree–Fock orbitals and its dipole in small fields, in PySCF (27 atoms): 3,032 s on 8 vCPUs (AMD EPYC).", "ωB97X-D3(BJ) relaxations of a cation, with its vibrations, and its single points in four functionals and with spin–orbit coupling, in PySCF (27 atoms): 1,918 s on 8 vCPUs (AMD EPYC).", "ωB97X-D3(BJ) relaxations of an anion, with its vibrations, and its single points in four functionals and with spin–orbit coupling, in PySCF (27 atoms): 2,213 s on 8 vCPUs (AMD EPYC)."]}